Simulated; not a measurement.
{"formula": "CaB12H12", "space_group": "C2/c", "property": "self-trapping of a carrier as a small polaron", "of": {"carrier": "electron"}, "method": {"name": "r²SCAN supercell at one k-point, searched from several distortions in PBEsol, with the carrier's self-interaction avoided by taking its energy from an orbital of the distorted, neutral cell and its forces from a run with a twentieth of it", "program": "VASP 6.6.1, with our DFT code for the permittivities", "known_error": "In 34 cases in oxides and halides, of which only three were free holes, it agreed with measurement on whether a carrier traps itself."}, "notes": ["A starting distortion around a single atom was calculated for Ca, and for no other element.", "Only a few of the crystal's bonds and sites were distorted, so a trap elsewhere isn't ruled out.", "The remaining notes are on the crystal's structure and ground state.", "The gap in r²SCAN is typically 20 to 30% too narrow, by our tests."], "structure": {"cell": {"a": 6.923, "b": 12.484, "c": 10.692, "beta": 90.61}, "sites": [["Ca", "4e", 0, 0.1703, 0.25], ["B", "8f", 0.0371, 0.163, 0.9066], ["B", "8f", 0.083, 0.0486, 0.8133], ["B", "8f", 0.0837, 0.2783, 0.8137], ["B", "8f", 0.1558, 0.2337, 0.6639], ["B", "8f", 0.1586, 0.0917, 0.6622], ["B", "8f", 0.2306, 0.163, 0.7995], ["H", "8f", 0.0679, 0.1628, 0.0167], ["H", "8f", 0.1055, 0.3378, 0.1625], ["H", "8f", 0.1448, 0.3599, 0.8573], ["H", "8f", 0.1481, 0.0309, 0.3612], ["H", "8f", 0.2297, 0.4575, 0.3987], ["H", "8f", 0.2347, 0.2155, 0.3988]], "relaxed_in": "r²SCAN", "starting_structure": "a calculated one from the Materials Project"}, "values": {"trapping_energy_eV": 0.0}, "ground_state": {"method": "r²SCAN", "program": "our DFT code", "energy_above_hull_meV_per_atom": 0, "magnetic_order": "none"}, "notes_on_the_results": {"notes": ["The supercell has 150 atoms, and its images lie 12.1 Å apart. In that cell, at one mean-value k-point, away from Γ, VASP relaxed two starting distortions with PBEsol, in which none bound the electron, and then the likeliest of them with r²SCAN. In r²SCAN, at that k-point, the undistorted cell's lowest empty orbital is 64% on Ca, 24% on B and 12% on H, counting only what lies within spheres about the atoms, which would miss much of it if it is s-like.", "No self-trapped electron was found. From the likeliest starting structure it spread too far to count as localised in both functionals, even when the forces that it exerts on the atoms were artificially increased. So the trapping energy is given as 0. A large polaron, wider than the cell, isn't ruled out."]}, "run_times": {"this_property": ["Our DFT code, r²SCAN single point, 2 runs (50 atoms): 9 s (24 k-points) and 12 s (81 k-points) on 16 vCPUs (AMD EPYC).", "Our DFT code, r²SCAN DFPT Γ-point phonons, permittivity and Born charges with their ground state (50 atoms, 24 k-points, further k-points of its own for the field's response): 82 s on 16 vCPUs (AMD EPYC).", "pydefect, finite-size charge corrections: 3 s on 4 vCPUs (Intel Xeon)."]}}